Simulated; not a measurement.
{"formula": "LiFe5O8", "space_group": "P4_332", "property": "orbital make-up of the electronic states", "method": {"name": "r²SCAN+U (U = 2.5 eV on Fe), with Löwdin's projections of the states", "program": "our DFT code", "known_error": "In our tests on eleven compounds of Cr to Ni, VASP's U, which acts on other orbitals than our DFT code's, gave the d states 1 to 9 points more of the valence edge, in one made the lowest empty state another band's, and moved the d states' centre up by up to 0.4 eV and the anion's p down by up to 0.6 in the five where those were compared, while another choice of orbitals often changes a share by 10 to 60% of itself."}, "notes": ["Our DFT code projects the states on free atoms' orbitals, made orthogonal by Löwdin's method, and our own script averages over energy, so counts and shares are approximate.", "A shell's centre is the mean energy of the middle 80% of its filled states, over all its element's atoms, and its marks are the means around their 10% and 90% points. Its count includes its share of the bonds, so a formally empty shell has one too.", "What a shell has below the lowest energy that is counted, as in the 2s bands of N, O and F, is left out, so its count can be short.", "Energies are from the valence-band top, and states are counted down to −12 eV. A shell may have gaps between its marks, so its centre is a mean and needn't be a level. Weight in a distant band can pull a mark far out, and the centre too.", "The U lowers the filled states of the shell that it acts on and raises the empty ones, so these figures depend on its size.", "The shares of the highest filled and the lowest empty state are means over any states that are degenerate with them. Those within 0.3 eV can differ, since a flatter band nearby can outweigh that state.", "The rest of the states lies in shells that aren't named, such as most elements' outer s, or in no orbital, as between the atoms. Most metals' empty p shells aren't projected on, so their neighbours' counts and shares take in part of that weight.", "The remaining notes are on the crystal's structure and ground state.", "In our tests on oxides, the gap in r²SCAN with a U missed measured ones by 0.5 eV on average, and was about as often too wide as too narrow.", "r²SCAN+U can choose the wrong magnetic order, or give one to a crystal that really has none."], "values": {"filled_shells": {"Fe 3d": {"electrons_per_atom": 5.7, "centre_eV": -5.62, "lower_mark_eV": -7.1, "upper_mark_eV": -1.8}, "O 2p": {"electrons_per_atom": 5.2, "centre_eV": -3.06, "lower_mark_eV": -6.2, "upper_mark_eV": -0.9}}, "shares_within_0.3_eV_of_the_valence_band_top_percent": {"O 2p": 76, "Fe 3d": 22, "the rest": 2}, "shares_within_0.3_eV_of_the_conduction_band_bottom_percent": {"Fe 3d": 90, "O 2p": 8, "the rest": 2}, "shares_of_the_highest_filled_state_percent": {"O 2p": 79, "Fe 3d": 20, "the rest": 1}, "shares_of_the_lowest_empty_state_percent": {"Fe 3d": 89, "O 2p": 6, "the rest": 5}, "other_spins_edge_below_the_valence_band_top_eV": 0.35, "other_spins_edge_above_the_conduction_band_bottom_eV": 0.52, "top_and_bottom_have_opposite_spins": true}, "structure": {"cell": {"a": 8.344}, "sites": [["Li", "4a", 0.125, 0.125, 0.125], ["Fe", "8c", 0.4979, 0.4979, 0.4979], ["Fe", "12d", 0.125, 0.6325, 0.6175], ["O", "8c", 0.3655, 0.3655, 0.3655], ["O", "24e", 0.1166, 0.1176, 0.8723]], "relaxed_in": "r²SCAN+U (U = 2.5 eV on Fe)", "starting_structure": "a measured one from the Crystallography Open Database"}, "ground_state": {"method": "r²SCAN+U", "program": "our DFT code", "energy_above_hull_meV_per_atom": 0, "magnetic_order": "ferrimagnetic"}, "run_times": {"this_property": ["Our DFT code, r²SCAN+U single point with density of states (56 atoms, 3×3×3 k-mesh, 7×7×7 k-mesh for the density of states, spin-polarised): 5.1 min on 16 vCPUs (Intel Xeon)."]}}